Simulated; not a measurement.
{"formula": "Ba2TmNbO6", "space_group": "Fm-3m", "property": "orbital make-up of the electronic states", "method": {"name": "r²SCAN, with Löwdin's projections of the states", "program": "our DFT code", "known_error": "In our tests on 61 crystals, our DFT code and VASP agreed within 0.05 eV on a centre and 1 point on a share nine times in ten, but another choice of orbitals often changes a share by 10 to 60% of itself, and typically moves a centre by 0.1 eV, or by 0.3 for an early metal's d and 0.7 for a metal's p."}, "notes": ["Our DFT code projects the states on free atoms' orbitals, made orthogonal by Löwdin's method, and our own script averages over energy, so counts and shares are approximate.", "A shell's centre is the mean energy of the middle 80% of its filled states, over all its element's atoms, and its marks are the means around their 10% and 90% points. Its count includes its share of the bonds, so a formally empty shell has one too.", "What a shell has below the lowest energy that is counted, as in the 2s bands of N, O and F, is left out, so its count can be short.", "Energies are from the valence-band top, and states are counted down to −12 eV, or −17 for Ba 5p. A shell may have gaps between its marks, so its centre is a mean and needn't be a level. Weight in a distant band can pull a mark far out, and the centre too.", "The shares of the highest filled and the lowest empty state are means over any states that are degenerate with them. Those within 0.3 eV can differ, since a flatter band nearby can outweigh that state.", "The rest of the states lies in shells that aren't named, such as most elements' outer s, or in no orbital, as between the atoms. Most metals' empty p shells aren't projected on, so their neighbours' counts and shares take in part of that weight.", "The empty d shell of Ba is projected on for the shares, and not for the counts.", "The d shells of Ba and Tm are wide enough to take in part of the neighbours' states, so their weight in the filled states can be too high.", "These states are calculated without spin–orbit coupling, which would split Ba 5p.", "The remaining notes are on the crystal's structure and ground state.", "Tm is calculated as trivalent, with its 4f electrons held in the core, so their moment and levels are left out. Its PAW file is pslibrary's, regenerated with an added f projector that was set by agreement with VASP.", "Tm's empty 4f level may really lie below the conduction band, and narrow the gap.", "The gap in r²SCAN is usually too narrow, unless a real 4f level lies inside it."], "values": {"filled_shells": {"Ba 5p": {"electrons_per_atom": 5.9, "centre_eV": -10.69, "lower_mark_eV": -10.9, "upper_mark_eV": -9.9}, "Tm 5d": {"electrons_per_atom": 1.3, "centre_eV": -2.42, "lower_mark_eV": -6.0, "upper_mark_eV": -1.0}, "Nb 4d": {"electrons_per_atom": 2.6, "centre_eV": -3.23, "lower_mark_eV": -4.1, "upper_mark_eV": -2.6}, "O 2p": {"electrons_per_atom": 5.1, "centre_eV": -1.69, "lower_mark_eV": -3.5, "upper_mark_eV": -0.4}}, "shares_within_0.3_eV_of_the_valence_band_top_percent": {"O 2p": 97, "Ba 5d": 2, "the rest": 1}, "shares_within_0.3_eV_of_the_conduction_band_bottom_percent": {"Nb 4d": 62, "Tm 5d": 18, "O 2p": 9, "Ba 5d": 8, "the rest": 2}, "shares_of_the_highest_filled_state_percent": {"O 2p": 99, "the rest": 1}, "shares_of_the_lowest_empty_state_percent": {"Nb 4d": 56, "Tm 5d": 24, "O 2p": 9, "Ba 5d": 9, "the rest": 2}}, "structure": {"cell": {"a": 8.396}, "sites": [["Ba", "8c", 0.25, 0.25, 0.25], ["Tm", "4a", 0, 0, 0], ["Nb", "4b", 0.5, 0.5, 0.5], ["O", "24e", 0.2622, 0, 0]], "relaxed_in": "r²SCAN", "starting_structure": "a calculated one from the Materials Project"}, "ground_state": {"method": "r²SCAN", "program": "our DFT code", "energy_above_hull_meV_per_atom": 0, "magnetic_order_without_4f_moments": "none"}, "notes_on_the_results": {"notes": ["The highest energy at which Ba 5p holds most of the states is −10.46 eV, and the next band begins 6.20 eV above that."]}, "run_times": {"this_property": ["Our DFT code, r²SCAN single point with density of states, 2 runs (10 atoms, 5×5×5 k-mesh, 12×12×12 k-mesh for the density of states): 6 to 10 s each on 16 vCPUs (AMD EPYC).", "Of these, the runs added for the analysis of the shells (methods run: r²SCAN) used 2.7 vCPU-minutes.", "Of these, the runs added for the analysis of the band edges (methods run: r²SCAN) used 96 vCPU-seconds.", "A calculation may also rest on runs that weren't added for it."]}}